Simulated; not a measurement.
{"formula": "C24H40N2O12", "space_group": "P-1", "property": "spin–orbit splittings at the band edges", "method": {"name": "r²SCAN with spin–orbit coupling", "program": "dft", "known_error": "In our tests on 11 semiconductors with no atom heavier than tellurium, r²SCAN's split-off energies were typically 5% under the measured ones (in Carrier and Wei, arXiv:cond-mat/0403409), while its gaps are usually too narrow, and its spin splittings have had only one test against measurement (Sakano et al., arXiv:1205.3005)."}, "notes": ["The bands, and so the gap, were made self-consistent with spin–orbit coupling, with no atom moved.", "The crystal has an inversion, which with time reversal keeps every level twofold, so no band's spins are split.", "Coordinates of k are in the reciprocal axes of the conventional cell.", "The remaining notes are on the crystal's structure and ground state.", "In a crystal of molecules, the gap in r²SCAN+rVV10 was typically 35 to 45% narrower than by G₀W₀ in our tests."], "values": {"r²SCAN_gap_without_the_coupling_eV": 2.38, "r²SCAN_gap_with_the_coupling_eV": 2.38, "valence_top_at": "near k = (0.38, 0.37, −0.21)", "conduction_bottom_at": "Γ", "valence_spin_splitting_meV": 0, "valence_spin_splitting_coefficient_α_eV_Å": 0, "conduction_spin_splitting_meV": 0, "conduction_spin_splitting_coefficient_α_eV_Å": 0}, "structure": {"cell": {"a": 7.496, "b": 8.263, "c": 11.303, "alpha": 105.77, "beta": 97.81, "gamma": 101.9}, "sites": [["C", "2i", 0.0085, 0.1572, 0.4168], ["C", "2i", 0.0504, 0.999, 0.6975], ["C", "2i", 0.0605, 0.5755, 0.0326], ["C", "2i", 0.0736, 0.6642, 0.4002], ["C", "2i", 0.1062, 0.4444, 0.6316], ["C", "2i", 0.1206, 0.8096, 0.5066], ["C", "2i", 0.124, 0.7149, 0.9762], ["C", "2i", 0.1866, 0.2673, 0.4506], ["C", "2i", 0.2373, 0.4099, 0.559], ["C", "2i", 0.2585, 0.1284, 0.911], ["C", "2i", 0.3373, 0.2985, 0.8883], ["C", "2i", 0.4206, 0.9198, 0.4679], ["H", "2i", 0.0676, -0.0197, 0.2586], ["H", "2i", 0.1115, 0.1145, 0.6736], ["H", "2i", 0.1232, 0.5986, 0.1301], ["H", "2i", 0.1357, 0.8703, 0.8211], ["H", "2i", 0.1418, 0.5581, 0.7141], ["H", "2i", 0.1413, 0.1363, 0.9581], ["H", "2i", 0.1761, 0.6326, 0.345], ["H", "2i", 0.2256, 0.3726, 0.1831], ["H", "2i", 0.2342, 0.3356, 0.8302], ["H", "2i", 0.2856, 0.2402, 0.391], ["H", "2i", 0.309, 0.9521, 0.7575], ["H", "2i", 0.3646, 0.097, 0.9706], ["H", "2i", 0.377, 0.4945, 0.5857], ["H", "2i", 0.3612, 0.9217, 0.3743], ["H", "2i", 0.3846, 0.0235, 0.1553], ["H", "2i", 0.3786, 0.3988, 0.9803], ["H", "2i", 0.4135, 0.514, 0.205], ["H", "2i", 0.4191, 0.7482, 0.1228], ["H", "2i", 0.4399, 0.2231, 0.222], ["H", "2i", 0.4694, 0.8017, 0.4584], ["O", "2i", 0.0204, 0.7223, 0.881], ["O", "2i", 0.2821, 0.8176, 0.0277], ["O", "2i", 0.2876, 0.9288, 0.5462], ["O", "2i", 0.358, 0.4063, 0.2215], ["O", "2i", 0.4631, 0.1131, 0.2291], ["O", "2i", 0.4889, 0.2893, 0.826], ["N", "2i", 0.1943, 0.978, 0.7938]], "relaxed_in": "r²SCAN+rVV10", "starting_structure": "a measured one from the Crystallography Open Database"}, "ground_state": {"method": "r²SCAN+rVV10", "program": "dft", "energy_above_hull_meV_per_atom": 150, "magnetic_order": "none"}, "notes_on_the_results": {"notes": ["Without the coupling, neither edge is a threefold level that lies clear of the other bands, so no split-off energy is given.", "The remaining notes are on the crystal's structure and ground state.", "Its volume ends 7% smaller than in the measured structure from which it began. The calculation leaves out thermal and zero-point expansion."]}, "run_times": {"this_property": ["r²SCAN single point, 2 runs (78 atoms): 5 s (18 k-points) and 27 s (75 k-points) on 16 vCPUs.", "r²SCAN single point with band energies, 2 runs (78 atoms, 18 k-points): 34 s (bands at 74 k-points) and 72 s (bands at 94 k-points) on 16 vCPUs (Intel Xeon).", "r²SCAN+SOC single point with band energies (78 atoms, 18 k-points, with a search for the band edges over many further k-points): 57 s on 16 vCPUs (Intel Xeon).", "Together these used 52 vCPU-minutes."]}}